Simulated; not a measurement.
{"formula": "Tl2AlF5", "space_group": "Cmcm", "property": "lattice thermal conductivity", "of": {"temperature_K": 300}, "method": {"name": "the phonons' Boltzmann equation with three-phonon, four-phonon and isotope scattering, and wave-like tunnelling between branches, on forces from r²SCAN", "program": "The DFT code, phono3py 4.13 and FourPhonon 1.3, with our own scripts for the force constants", "known_error": "In our tests near 300 K, some in PBEsol, crystals that were too anharmonic for this method or had imaginary modes came out at 0.3 to 4 times the measured value."}, "notes": ["The crystal is taken as perfectly ordered, and any mixing of its elements on one kind of site, as in a solid solution, would usually lower the conductivity, and greatly if their masses differ widely.", "An element's sites are numbered in the order in which the structure lists them.", "Wavevectors q are in the reciprocal axes of the conventional cell.", "The vibrations are calculated without spin–orbit coupling, which can shift them with such heavy atoms.", "The remaining notes are on the crystal's structure and ground state.", "Without spin–orbit coupling, the gap in r²SCAN of a halide of Tl or Pb is typically about 10% too narrow.", "With spin–orbit coupling a gap in r²SCAN is usually too narrow, so it needn't be nearer the real one than the gap without."], "caution": "Some of these results are doubtful; see the notes after them.", "values": {"conductivity_W_per_m_K": null}, "structure": {"cell": {"a": 8.831, "b": 8.832, "c": 7.456}, "sites": [["Tl", "8g", 0.2494, 0.2521, 0.25], ["Al", "4a", 0, 0, 0], ["F", "4c", 0, 0.0043, 0.25], ["F", "8e", 0.203, 0, 0], ["F", "8f", 0, 0.203, 0.5049]], "relaxed_in": "r²SCAN", "starting_structure": "a calculated one from the Materials Project"}, "ground_state": {"method": "r²SCAN", "program": "dft", "energy_above_hull_meV_per_atom": 12, "magnetic_order": "none"}, "notes_on_the_results": {"notes": ["The conductivity isn't settled, since at 300 K the calculated widths of its phonons are on average 19.9% of their frequencies, counting none as over 100%, and we trust this perturbation theory only up to 8%. Without four-phonon scattering, whose calculated rates are unsure once they are so high, the mean width would be 8.7%. The fitted force constants give no imaginary phonon.", "The solution itself came to 0.91 W/(m K), as a mean over directions. That and the figures below may be far off, and count as no values. In our tests, crystals that were too anharmonic mostly came out at 0.4 to 0.9 times their measured conductivities, but CuI at 4 times. The force constants were fitted to the forces in 86 randomly displaced supercells, with Born charges found by perturbation theory with r²SCAN.", "By direction, the solution came to 0.39 W/(m K) along a, 0.40 along b and 1.94 along c.", "The heat capacity is 1.95 MJ/(m³ K). In displacements as large as classical thermal motion's, the cubic forces are 18% of the harmonic ones. The strongest bonds set that figure, which says little of a loosely held atom. Over all the modes, most of which carry little heat, the phonons' widths are on average 19.9% of their frequencies, and would be 8.7% without four-phonon scattering. Four-phonon collisions make 39% of the scattering of those that carry the heat.", "Half of the heat is carried by phonons below 297 cm⁻¹, and nine tenths below 473, in a spectrum that reaches 659. Half is carried by free paths of over 1.2 nm, in modes that hold 10% of the heat capacity. Half is carried by phonons that are faster than 2.4 km/s, and half by those that live longer than 0.55 ps. These medians follow whichever modes still carry the heat, so more scattering can raise them. Those figures are of the mean over directions. In the worst one, half of the heat is carried by modes that hold 3.9% of the heat capacity, and the carriers' velocities have a median component that way of 0.89 km/s, and their lifetimes a median of 0.74 ps. In the best, those are 7.1%, 2.5 km/s and 0.52 ps.", "By frequency, in steps of 50 cm⁻¹ from zero, the shares of the heat are 14, 5, 6, 8, 6, 14, 14, 14, 8 and 9%, with 4% above 500. By branch, counted from the lowest at each wavevector, the first 6 carry 2, 2, 2, 2, 2 and 3%, and the other 42 together 88%.", "These are the 8 modes with the largest shares of the heat on this mesh of 350 wavevectors, each with its number of equivalent wavevectors, its frequency, speed and lifetime, and their joint share: branch 6 at q = (0, 0, 1/7), ×2, 24 cm⁻¹, 3.3 km/s, 3.6 ps, 0.8%; branch 39 at q = (2/5, 1/5, 3/7), ×8, 413 cm⁻¹, 4.8 km/s, 0.74 ps, 0.7%; branch 39 at q = (1/5, 2/5, 3/7), ×8, 413 cm⁻¹, 4.8 km/s, 0.66 ps, 0.7%; branch 39 at q = (2/5, 2/5, 3/7), ×8, 407 cm⁻¹, 5.3 km/s, 0.52 ps, 0.7%; branch 39 at q = (3/5, 2/5, 3/7), ×8, 403 cm⁻¹, 5.6 km/s, 0.43 ps, 0.6%; branch 36 at q = (2/5, 2/5, 2/7), ×8, 369 cm⁻¹, 4.1 km/s, 0.69 ps, 0.5%; branch 39 at q = (1/5, 1/5, 3/7), ×8, 421 cm⁻¹, 3.8 km/s, 0.83 ps, 0.5%; branch 39 at q = (3/5, 1/5, 3/7), ×8, 403 cm⁻¹, 5.1 km/s, 0.45 ps, 0.5%. The modes nearest Γ also stand for the longer waves that the mesh misses, so their shares, and those of the lowest frequencies, depend on the mesh. The four-phonon rates are sampled at random, so the lifetime and share of a mode that is scattered mostly that way can be far off.", "It would be 56% higher without four-phonon scattering, the same with one isotope of each element, and 1% lower by relaxation times, which treat every collision as resisting the flow. Tunnelling between modes gives 33% of it, or 0.30 W/(m K), which is left out of the shares of the heat above. In grains of 100 nm, whose walls scatter every phonon, it is 0.90 W/(m K), or 99% as much. That includes 0.30 W/(m K) of tunnelling, which was calculated again with the walls' scattering added to the modes' widths. Of the heat in those grains, tunnelling aside, half is carried below 297 cm⁻¹ and nine tenths below 473, and the lowest three branches carry 6%. With tunnelling, the conductivity within such a grain is 0.39 W/(m K) along a, 0.40 along b and 1.92 along c. Tunnelling isn't calculated again for the mean values without four-phonon scattering and with one isotope of each element, but is held at 0.30 W/(m K).", "By the fitted force constants, the lowest optical mode at Γ is 8 cm⁻¹, moving the atoms mostly along a, with 81% of its kinetic energy on Tl and 19% on F (12% on F2); and the lowest mode of the waves that double the cell, at the zone-boundary point q = (1, 0, 0), is 4 cm⁻¹, with 90% of its kinetic energy on Tl. Under 40 cm⁻¹ the fit can be off by tens of cm⁻¹, and can hide a weak instability. A mode can be low because its atoms are heavy, so these shares needn't show which atom is held most loosely.", "At 300 K its phonons are strongly damped. Heat then also shifts their frequencies, which is left out, and can change the value by a third or more.", "Its harmonic spectrum, by frozen waves, leaves it unsettled whether any mode is imaginary. The lowest came out at 7i cm⁻¹ at the zone-boundary point q = (1, 0, 0).", "The remaining notes are on the crystal's structure and ground state.", "The crystal's structure is within 0.1 Å of space group P4/mmm."]}, "run_times": {"this_property": ["Drawing of randomly displaced supercells: 2 s on 4 vCPUs (AMD EPYC).", "r²SCAN single point, 82 runs: from 5 s (64 atoms, 4 k-points) to 19 s (80 atoms, 4 k-points) on 16 vCPUs, summing to 14 min.", "r²SCAN single point, 8 runs: from 15 s (48 atoms, 4 k-points) to 23 s (80 atoms, 2 k-points) on 4 vCPUs (AMD EPYC), summing to 2.3 min.", "r²SCAN DFPT permittivity and Born charges with their ground state (16 atoms, 32 k-points, further k-points of its own for the field's response): 15 s on 16 vCPUs (AMD EPYC).", "phono3py and FourPhonon, phonon Boltzmann transport with three-phonon scattering and randomly sampled four-phonon processes, after a fit of force constants to given forces (16 atoms, 350 three-phonon q-points): 5.1 min on 16 vCPUs (AMD EPYC).", "Together these used 5.4 vCPU-hours."]}}